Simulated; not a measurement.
{"formula": "Tl2CeAcS4", "space_group": "P2/m", "property": "effective masses", "method": {"name": "r²SCAN+rVV10 without spin–orbit coupling or phonons, as the bare bands' conductivity masses, averaged over each edge's carriers at 300 K", "program": "The DFT code and BoltzTraP2 26.3.1"}, "notes": ["A carrier's mass is the harmonic mean over directions.", "The distance to the next band is the least at one k-point, among the states within 0.1 eV of the edge.", "A density-of-states mass is that of one band with both spins which would hold as many carriers.", "Spin–orbit coupling on its heavy atoms can change the masses markedly.", "The moments are held in their order, which a real crystal may have lost at 300 K. Another order, even of nearly the same energy, can halve or double a heavy mass.", "Values are capped at 50 mₑ. A heavier mass is only rough, and the interpolation's noise can make it far too light.", "Coordinates of k are in the reciprocal axes of the conventional cell.", "The remaining notes are on the crystal's structure and ground state.", "r²SCAN leaves the 4f electron of trivalent Ce at the Fermi level, which can make an insulator a metal. A partly filled 4f shell has several states in r²SCAN, and a calculation can end in one that is up to 0.1 eV per atom above the lowest.", "The ground state leaves out spin–orbit coupling, which may narrow or close its gap.", "r²SCAN+rVV10 can choose the wrong magnetic order, or give one to a crystal that really has none."], "caution": "Some of these results are doubtful; see the notes after them.", "structure": {"cell": {"a": 7.457, "b": 4.305, "c": 7.761, "beta": 108.69}, "sites": [["Tl", "1a", 0, 0, 0], ["Tl", "1e", 0.5, 0.5, 0], ["Ce", "1f", 0, 0.5, 0.5], ["Ac", "1g", 0.5, 0, 0.5], ["S", "2m", 0.2269, 0, 0.7084], ["S", "2n", 0.2524, 0.5, 0.2875]], "relaxed_in": "r²SCAN+rVV10", "starting_structure": "a calculated one from the Alexandria database"}, "values": {"electron_mass_mₑ": 7.1, "electron_masses_by_direction_mₑ": {"along b": 4.7, "at 7° from the normal to the bc plane": 8.0, "at 7° from c": 12}, "electron_density_of_states_mass_mₑ": 7.4, "effective_density_of_conduction_states_at_300_K_per_cm3": 5.1e+20, "conduction_bottom_at": "zone-boundary point k = (0, 0.5, 0.5)", "distance_to_the_next_conduction_band_of_its_spin_eV": 0.0, "distance_to_the_conduction_bottom_of_the_other_spin_eV": 0.38, "hole_mass_mₑ": "over 50", "hole_masses_by_direction_mₑ": {"along b": 30, "along c": "over 50", "normal to the bc plane": "over 50"}, "hole_density_of_states_mass_mₑ": 15, "effective_density_of_valence_states_at_300_K_per_cm3": 1.5e+21, "valence_top_at": "zone-boundary point k = (0.5, 0.5, 0)", "distance_to_the_next_valence_band_of_its_spin_eV": 0.99, "distance_to_the_valence_top_of_the_other_spin_eV": 1.01}, "ground_state": {"method": "r²SCAN+rVV10", "program": "dft", "energy_above_hull_meV_per_atom": 29, "magnetic_order": "ferromagnetic", "kind_of_order_is_decided_in_this_method": false}, "notes_on_the_results": {"notes": ["Holes, whose edge lies at the zone-boundary point k = (0.5, 0.5, 0): 30.2 mₑ along b, 600 along c and 1900 normal to the bc plane, with a harmonic mean of 85. Their density-of-states mass, that of one band with both spins which would hold as many carriers as all their valleys do, is 15.2 mₑ. At the edge's own wavevector, the next band of its spin lies 1.24 eV lower. Among the states within 0.1 eV of the edge, that vertical distance falls to about 0.99 eV. The other spin's edge lies about 1.01 eV lower.", "HSE06 puts the conduction bottom at zone-boundary point k = (0.5, 0.5, −0.5), so the electrons' masses may differ from these.", "HSE06 puts the valence top at zone-boundary point k = (0, 0, 0.5), so the holes' masses may differ from these.", "The gap of these bands, 0.89 eV, is well under HSE06's, 2.60, so their edges may be other states than the real ones, or have other shapes.", "The conduction band may be cerium's 4f, which r²SCAN misplaces.", "The remaining notes are on the crystal's structure and ground state.", "The magnetic order is undecided, since the lowest states are too close to rank with confidence.", "The gap depends on the order: in r²SCAN+rVV10 and on the same k-points, another state, with opposed spins and no net moment, has a gap that is 0.09 eV wider.", "Beside the open 4f shell of trivalent Ce, the gap in r²SCAN+rVV10 usually opens at the 4f levels, and one of this size was typically a third of HSE06's in our tests."], "on_the_method": {"known_error": "We have no test on magnets or on bands as narrow as its electrons' and holes', whose masses depend strongly on the functional, and whose real carriers often hop as small polarons."}}, "run_times": {"this_property": ["r²SCAN+rVV10 single point with band energies, 5 runs (8 atoms, 200 k-points, spin-polarised): from 54 s (bands at 301 k-points) to 78 s (bands at 100 k-points) on 16 vCPUs, summing to 5.4 min.", "BoltzTraP2, band interpolation and Boltzmann transport (8 atoms, 8 bands, 437 irreducible k-points): 7 s on 4 vCPUs (AMD EPYC).", "Together these used 86 vCPU-minutes."]}}